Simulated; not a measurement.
{"formula": "La2Pd4AuGa3", "space_group": "P-4m2", "property": "electric field gradients and quadrupole couplings", "method": {"name": "r²SCAN", "program": "our DFT code", "known_error": "These runs use's own PAW data, which differ from the ground state's."}, "notes": ["The gradients are for atoms at rest. Vzz is the tensor's principal value of largest size. A coupling is the size of eQVzz/h, for the isotope's tabulated quadrupole moment Q (Stone, IAEA, INDC(NDS)-0833, 2021). A site's number counts its element's sites in the structure's order.", "Spin–orbit coupling is left out, which can move the gradients at and beside Au. In our tests it moved some heavy elements' by next to nothing, and Bi's in Bi₂Se₃ by over half."], "structure": {"cell": {"a": 4.251, "c": 11.012}, "sites": [["La", "2g", 0, 0.5, 0.2564], ["Pd", "1a", 0, 0, 0], ["Pd", "1b", 0.5, 0.5, 0], ["Pd", "2g", 0, 0.5, 0.6531], ["Au", "1c", 0.5, 0.5, 0.5], ["Ga", "1d", 0, 0, 0.5], ["Ga", "2g", 0, 0.5, 0.8788]], "relaxed_in": "r²SCAN", "starting_structure": "a calculated one from the Alexandria database"}, "values": {"sites": {"La": {"Vzz_1e21_V_per_m2": -3.83, "asymmetry": 0.51, "isotope": "139La", "quadrupole_coupling_size_MHz": 19.1, "highest_NQR_line_MHz": 3.98}, "Pd1": {"Vzz_1e21_V_per_m2": 2.27, "asymmetry": 0.0, "isotope": "105Pd", "quadrupole_coupling_size_MHz": 36.3, "highest_NQR_line_MHz": 10.9}, "Pd2": {"Vzz_1e21_V_per_m2": 2.02, "asymmetry": 0.0, "isotope": "105Pd", "quadrupole_coupling_size_MHz": 32.3, "highest_NQR_line_MHz": 9.69}, "Pd3": {"Vzz_1e21_V_per_m2": -6.99, "asymmetry": 0.34, "isotope": "105Pd", "quadrupole_coupling_size_MHz": 112, "highest_NQR_line_MHz": 32.7}, "Au": {"Vzz_1e21_V_per_m2": 2.31, "asymmetry": 0.0, "Vzz_axis": "along c", "isotope": "197Au", "quadrupole_coupling_size_MHz": 30.5, "highest_NQR_line_MHz": 15.3}, "Ga1": {"Vzz_1e21_V_per_m2": -7.28, "asymmetry": 0.0, "isotope": "69Ga", "quadrupole_coupling_size_MHz": 30.1, "highest_NQR_line_MHz": 15.0}, "Ga2": {"Vzz_1e21_V_per_m2": -3.85, "asymmetry": 0.04, "isotope": "69Ga", "quadrupole_coupling_size_MHz": 15.9, "highest_NQR_line_MHz": 7.97}}}, "ground_state": {"method": "r²SCAN", "program": "our DFT code", "energy_above_hull_meV_per_atom": 43, "magnetic_order": "none"}, "notes_on_the_results": {"notes": ["By Löwdin's projections in our DFT code, Au's d orbitals hold 9.65 electrons, and dxy + dx²−y² − (dxz + dyz)/2 − dz² is −0.01, with z along the axis of Vzz. These counts move charge from anions to cations, so they compare only between sites with like neighbours, and to about 0.03 electron. A positive imbalance makes Vzz more positive, but uneven p orbitals, which aren't counted, often outweigh it.", "The gradient at Pd1, Pd2 and Pd3 is what is left of large parts that cancel. In our repeats of gradients over 0.3 × 10²¹ V/m² that passed our other checks, our DFT code's and VASP's sizes differed by over a quarter at 3 of 36 sites of Pd.", "The gradient at Au is less sure than the known error says. Those of linear gold(I) were 11 to 38% too small, and those of square-planar gold(III) up to 1.9 mm/s off, most of all where the measured one is near zero.", "At La, Pd1, Pd2, Pd3, Ga1 and Ga2, a coarser mesh of k-points may change the gradient by up to a quarter, or by 0.04 × 10²¹ V/m² where it is small."]}, "run_times": {"this_property": ["Our DFT code, r²SCAN single point with electric field gradients (10 atoms, 1,960 k-points): 2.1 min on 4 vCPUs (Intel Xeon).", "Our DFT code, r²SCAN single point with electric field gradients on a coarser k-mesh as a check (10 atoms, 968 k-points): 2.1 min on 4 vCPUs (Intel Xeon).", "Our DFT code, r²SCAN single point (10 atoms, 432 k-points): 36 s on 4 vCPUs (AMD EPYC).", "Together these used 19 vCPU-minutes."]}}